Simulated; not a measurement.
{"conductor": "PtAl2 (fluorite)", "space_group": "Fm-3m (225)", "shape": "a free-standing (100) film with both faces ending in Al", "atoms_in_the_bare_cut's_repeat": "Al12Pt5", "nominal_thickness_nm_at_r²SCAN's_lattice": 1.67, "series": ["The (100) films of PtAl2 (fluorite) with both faces ending in Al", "Conductors' bare films of about 1.8 nm in thickness"], "about": "The ballistic conductance counts the channels that are open along the current, with the atoms at rest. It's the most that this perfect periodic structure could pass, with ideal contacts, and isn't a resistivity: a real line conducts far less once it's longer than a mean free path, and roughness can scatter its surface's states most.", "method": "Plane-wave PAW DFT in VASP, in r²SCAN, PBEsol, RPBE and PBEsol+SOC, at 450 eV, with the datasets Al and Pt, about 15 Å of vacuum and no dipole correction. The structure is r²SCAN's, and in PBEsol and RPBE it's scaled evenly to that method's own bulk volume, without being relaxed again. PBEsol+SOC adds spin–orbit coupling to PBEsol's converged potential, without further self-consistency. The self-consistent run, which gives the work function, has a Gaussian smearing of 0.06 eV, and k-points that span 60 Å or more. In its fixed potential we took the bands and their slopes at 530 k-points in r²SCAN, on a mesh that is 3 times as fine near the Fermi level. Our own script then continued each level linearly across its cell of that mesh, found the chemical potential at 300 K, and averaged the number of open channels over the electrons' energies. The bulk's values are calculated likewise, along the same direction. The nominal thickness is that of a layer that holds the conductor's atoms at the bulk's mean volume for an atom. The excess energy is at 0 K, over as much of the bulk crystal as its atoms make, with the rest as Al metal. That is a lower bound, as the conductor may form a richer compound before it can stand beside that element. 1 fΩ m² is 10⁻¹⁵ Ω m², and one quantum is 77.5 µS.", "structure_found_by": "It's a flat cut through the crystal. It keeps r²SCAN's bulk lattice along its plane, in the shortest repeat. PBEsol relaxed all its atoms, both as cut and from a shaken start with no symmetry. The shaken one ended no lower, to within 6 meV, so r²SCAN then relaxed the other. Longer repeats and other packings weren't searched, so it needn't be the lowest form, and a real film might reconstruct or break up. r²SCAN's relaxation has 0.1 eV of smearing, and k-points that span 40 Å or more. With those it also tried a start with parallel moments and one with mixed signs. No moment of 0.1 μB stayed that lowers the cell by 3 meV, so the final runs start with no spin.", "tests": "Our sums gave free electrons' exact conductance within 1% in one, two and three dimensions, but they can miscount at a node or a small gap, usually upwards, unless the mesh there is very fine. Several metals' bulk conductances are within about 1% of those that a second code, our DFT code, gave by another method, and CoSi's and CuAl2's within 3%. A finer mesh moved most tested bulks' by at most about 1%. In seven films, of Cu, Ru, Mo, NiAl, MoP, CoSi and NbAs, a cutoff of 600 eV, 5 Å more vacuum, denser k-points or a finer mesh for the bands moved r²SCAN's conductance by at most 1.1%, its excess energy by 0.4% and its work function by 0.03 eV (0.7%). ", "lab_check": "The conductance hasn't been checked against measurements. The work functions missed our check, on 24 clean faces of ten elements, in films of 1.5 nm or more, against Derry, Kern and Worth's recommended values (as arXiv:1902.07811 quotes them). On average r²SCAN's were 0.28 eV (5.9%) off, PBEsol's 0.20 eV (4.2%) and RPBE's 0.41 eV (8.7%), mostly too low, where our mark was 5%. Their changes between faces were 38 to 43% off, against a mark of 35%, though about 89% had the right sign.", "results": {"r²SCAN": {"ballistic_conductance_along": {"[011]": {"in_quanta_of_2e2_over_h_per_nm_of_width": 16.3, "per_area_of_the_cross_section_per_fOhm_m2": 0.754, "the_bulk's_per_fOhm_m2": 0.89, "over_the_bulk's": 0.847, "quanta_with_the_chemical_potential_shifted_by_eV": {"-0.2": 16.3, "-0.1": 16.2, "+0.1": 16.0, "+0.2": 15.8}, "conductivity_over_the_bulk's_if_all_states_had_one_lifetime": 0.784}, "[001]": {"in_quanta_of_2e2_over_h_per_nm_of_width": 17.0, "per_area_of_the_cross_section_per_fOhm_m2": 0.788, "the_bulk's_per_fOhm_m2": 0.921, "over_the_bulk's": 0.855, "quanta_with_the_chemical_potential_shifted_by_eV": {"-0.2": 17.3, "-0.1": 17.0, "+0.1": 16.7, "+0.2": 16.4}, "conductivity_over_the_bulk's_if_all_states_had_one_lifetime": 0.784}}, "density_of_states_at_the_chemical_potential_per_eV_and_atom_of_the_conductor": 0.331, "the_bulk's_density_of_states": 0.376, "work_function_eV": 3.95, "excess_energy_eV_per_atom": 0.179, "excess_energy_per_nominal_surface_J_m2": 1.4}, "PBEsol": {"lengths_scaled_by": 0.9993, "ballistic_conductance_along": {"[011]": {"in_quanta_of_2e2_over_h_per_nm_of_width": 16.3, "per_area_of_the_cross_section_per_fOhm_m2": 0.755, "the_bulk's_per_fOhm_m2": 0.89, "over_the_bulk's": 0.848, "quanta_with_the_chemical_potential_shifted_by_eV": {"-0.2": 16.3, "-0.1": 16.2, "+0.1": 16.1, "+0.2": 16.4}, "conductivity_over_the_bulk's_if_all_states_had_one_lifetime": 0.78}, "[001]": {"in_quanta_of_2e2_over_h_per_nm_of_width": 17.0, "per_area_of_the_cross_section_per_fOhm_m2": 0.79, "the_bulk's_per_fOhm_m2": 0.922, "over_the_bulk's": 0.857, "quanta_with_the_chemical_potential_shifted_by_eV": {"-0.2": 17.3, "-0.1": 17.0, "+0.1": 16.9, "+0.2": 17.1}, "conductivity_over_the_bulk's_if_all_states_had_one_lifetime": 0.78}}, "density_of_states_at_the_chemical_potential_per_eV_and_atom_of_the_conductor": 0.349, "the_bulk's_density_of_states": 0.392, "work_function_eV": 3.99, "excess_energy_eV_per_atom": 0.183, "excess_energy_per_nominal_surface_J_m2": 1.43}, "RPBE": {"lengths_scaled_by": 1.0129, "ballistic_conductance_along": {"[011]": {"in_quanta_of_2e2_over_h_per_nm_of_width": 16.0, "per_area_of_the_cross_section_per_fOhm_m2": 0.734, "the_bulk's_per_fOhm_m2": 0.865, "over_the_bulk's": 0.849, "quanta_with_the_chemical_potential_shifted_by_eV": {"-0.2": 16.1, "-0.1": 15.9, "+0.1": 16.2, "+0.2": 16.6}, "conductivity_over_the_bulk's_if_all_states_had_one_lifetime": 0.786}, "[001]": {"in_quanta_of_2e2_over_h_per_nm_of_width": 17.0, "per_area_of_the_cross_section_per_fOhm_m2": 0.776, "the_bulk's_per_fOhm_m2": 0.899, "over_the_bulk's": 0.864, "quanta_with_the_chemical_potential_shifted_by_eV": {"-0.2": 17.1, "-0.1": 16.8, "+0.1": 17.2, "+0.2": 17.5}, "conductivity_over_the_bulk's_if_all_states_had_one_lifetime": 0.786}}, "density_of_states_at_the_chemical_potential_per_eV_and_atom_of_the_conductor": 0.36, "the_bulk's_density_of_states": 0.403, "work_function_eV": 3.87, "excess_energy_eV_per_atom": 0.16, "excess_energy_per_nominal_surface_J_m2": 1.22}, "PBEsol+SOC": {"lengths_scaled_by": 0.9993, "ballistic_conductance_along": {"[011]": {"in_quanta_of_2e2_over_h_per_nm_of_width": 14.6, "per_area_of_the_cross_section_per_fOhm_m2": 0.676, "the_bulk's_per_fOhm_m2": 0.857, "over_the_bulk's": 0.789, "quanta_with_the_chemical_potential_shifted_by_eV": {"-0.2": 14.3, "-0.1": 14.6, "+0.1": 14.2, "+0.2": 14.0}, "conductivity_over_the_bulk's_if_all_states_had_one_lifetime": 0.657}, "[001]": {"in_quanta_of_2e2_over_h_per_nm_of_width": 14.7, "per_area_of_the_cross_section_per_fOhm_m2": 0.683, "the_bulk's_per_fOhm_m2": 0.869, "over_the_bulk's": 0.786, "quanta_with_the_chemical_potential_shifted_by_eV": {"-0.2": 14.3, "-0.1": 14.6, "+0.1": 14.3, "+0.2": 14.1}, "conductivity_over_the_bulk's_if_all_states_had_one_lifetime": 0.657}}, "density_of_states_at_the_chemical_potential_per_eV_and_atom_of_the_conductor": 0.356, "the_bulk's_density_of_states": 0.395}}, "agreement_on_the_conductance_per_area": {"[011]": {"range_across_methods_as_percent_of_their_mean": 11, "it_is": "below the bulk's in every method"}, "[001]": {"range_across_methods_as_percent_of_their_mean": 14, "it_is": "below the bulk's in every method"}}, "inside_the_film": {"about": "In r²SCAN. The shares of the conductance along [011] weigh each state by its projections on the atoms' spheres, which favour d orbitals.", "layers": 11, "spacings_of_the_top_layers_in_the_bulk_and_here_A": [[1.475, 1.306], [1.475, 1.559], [1.475, 1.472]], "percent_of_the_conductance_by_layer_from_the_top": [["Al2", 5.5], ["Pt", 12.0], ["Al2", 5.0], ["Pt", 13.9], ["Al2", 5.9], ["Pt", 15.4], ["Al2", 5.9], ["Pt", 13.9], ["Al2", 5.0], ["Pt", 12.0], ["Al2", 5.5]]}, "structure_in_r²SCAN": {"repeat_A": [[4.172, 0.0, 0.0], [0.0, 4.172, 0.0]], "currents'_directions": {"[011]": [1.0, 0.0, 0.0], "[001]": [0.707, 0.707, 0.0]}, "atoms_A": [["Al", 2.086, 0.0, 7.629], ["Al", 4.172, 2.086, 7.629], ["Pt", 4.172, 0.0, 8.935], ["Al", 4.172, 2.086, 10.494], ["Al", 2.086, 0.0, 10.494], ["Pt", 2.086, 2.086, 11.966], ["Al", 2.086, 0.0, 13.419], ["Al", 4.172, 2.086, 13.419], ["Pt", 4.172, 0.0, 14.9], ["Al", 4.172, 2.086, 16.381], ["Al", 2.086, 0.0, 16.381], ["Pt", 2.086, 2.086, 17.834], ["Al", 2.086, 0.0, 19.306], ["Al", 4.172, 2.086, 19.306], ["Pt", 4.172, 0.0, 20.865], ["Al", 4.172, 2.086, 22.171], ["Al", 2.086, 0.0, 22.171]]}, "run_times": ["r²SCAN relaxation of a bulk crystal, in VASP, 4 runs (1 to 3 atoms): 12 to 54 s each on 16 vCPUs (AMD EPYC, Intel Xeon).", "r²SCAN bands of a bulk crystal, in VASP (3 atoms): 103 s on 32 vCPUs (Intel Xeon).", "PBEsol relaxation of a bulk crystal, in VASP, 4 runs (1 to 3 atoms): 6 to 24 s each on 16 vCPUs (AMD EPYC, Intel Xeon).", "PBEsol bands of a bulk crystal, in VASP (3 atoms): 41 s on 32 vCPUs (AMD EPYC).", "RPBE relaxation of a bulk crystal, in VASP, 4 runs (1 to 3 atoms): 6 to 19 s each on 16 vCPUs (AMD EPYC, Intel Xeon).", "RPBE bands of a bulk crystal, in VASP (3 atoms): 67 s on 32 vCPUs (AMD EPYC).", "PBEsol bands with spin–orbit coupling of a bulk crystal, in VASP (3 atoms): 295 s on 32 vCPUs (Intel Xeon).", "PBEsol relaxation of a film, in VASP, 2 runs (17 atoms): 137 to 631 s each on 16 vCPUs (AMD EPYC).", "r²SCAN relaxation of a film, in VASP (17 atoms): 520 s on 16 vCPUs (Intel Xeon).", "r²SCAN single point of a film, in VASP, 2 runs (17 atoms): 468 to 1,155 s each on 16 vCPUs (Intel Xeon).", "r²SCAN bands of a film, in VASP (17 atoms): 4,001 s on 16 vCPUs (AMD EPYC).", "r²SCAN single point of a bulk crystal, in VASP, 2 runs (1 to 3 atoms): 20 to 68 s each on 16 vCPUs (AMD EPYC, Intel Xeon).", "PBEsol bands of a film, in VASP (17 atoms): 5,016 s on 16 vCPUs (AMD EPYC).", "PBEsol single point of a bulk crystal, in VASP, 2 runs (1 to 3 atoms): 5 to 23 s each on 16 vCPUs (AMD EPYC, Intel Xeon).", "RPBE bands of a film, in VASP (17 atoms): 2,239 s on 16 vCPUs (Intel Xeon).", "RPBE single point of a bulk crystal, in VASP, 2 runs (1 to 3 atoms): 37 s each on 16 vCPUs (AMD EPYC).", "PBEsol bands with spin–orbit coupling of a film, in VASP (17 atoms): 8,237 s on 16 vCPUs (AMD EPYC)."]}